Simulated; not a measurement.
{"formula": "Y2(CN2)NCl", "space_group": "Cmmm", "property": "orbital make-up of the electronic states", "method": {"name": "r²SCAN, with Löwdin's projections of the states", "program": "our DFT code", "known_error": "In our tests on 61 crystals, our DFT code and VASP agreed within 0.05 eV on a centre and 1 point on a share nine times in ten, but another choice of orbitals often changes a share by 10 to 60% of itself, and typically moves a centre by 0.1 eV, or by 0.3 for an early metal's d and 0.7 for a metal's p."}, "notes": ["Our DFT code projects the states on free atoms' orbitals, made orthogonal by Löwdin's method, and our own script averages over energy, so counts and shares are approximate.", "A shell's centre is the mean energy of the middle 80% of its filled states, over all its element's atoms, and its marks are the means around their 10% and 90% points. Its count includes its share of the bonds, so a formally empty shell has one too.", "What a shell has below the lowest energy that is counted, as in the 2s bands of N, O and F, is left out, so its count can be short.", "Energies are from the valence-band top, and states are counted down to −12 eV. A shell may have gaps between its marks, so its centre is a mean and needn't be a level. Weight in a distant band can pull a mark far out, and the centre too.", "The shares of the highest filled and the lowest empty state are means over any states that are degenerate with them. Those within 0.3 eV can differ, since a flatter band nearby can outweigh that state.", "The rest of the states lies in shells that aren't named, such as most elements' outer s, or in no orbital, as between the atoms. Most metals' empty p shells aren't projected on, so their neighbours' counts and shares take in part of that weight.", "The d shell of Y is wide enough to take in part of the neighbours' states, so its weight in the filled states can be too high.", "The remaining notes are on the crystal's structure and ground state.", "The gap in r²SCAN is typically 20 to 30% too narrow, by our tests."], "values": {"filled_shells": {"Y 4d": {"electrons_per_atom": 1.4, "centre_eV": -2.97, "lower_mark_eV": -6.7, "upper_mark_eV": -1.0}, "C 2p": {"electrons_per_atom": 1.9, "centre_eV": -6.21, "lower_mark_eV": -6.6, "upper_mark_eV": -5.0}, "N 2p": {"electrons_per_atom": 4.0, "centre_eV": -3.43, "lower_mark_eV": -6.9, "upper_mark_eV": -0.9}, "Cl 3p": {"electrons_per_atom": 5.5, "centre_eV": -4.08, "lower_mark_eV": -5.1, "upper_mark_eV": -3.1}}, "shares_within_0.3_eV_of_the_valence_band_top_percent": {"N 2p": 85, "Y 4d": 11, "C 2p": 1, "the rest": 4}, "shares_within_0.3_eV_of_the_conduction_band_bottom_percent": {"Y 4d": 77, "C 2p": 7, "N 2p": 6, "Cl 3p": 2, "the rest": 9}, "shares_of_the_highest_filled_state_percent": {"N 2p": 88, "Y 4d": 8, "the rest": 4}, "shares_of_the_lowest_empty_state_percent": {"Y 4d": 77, "C 2p": 9, "N 2p": 4, "Cl 3p": 1, "the rest": 9}}, "structure": {"cell": {"a": 9.128, "b": 13.002, "c": 3.692}, "sites": [["Y", "4g", 0.2153, 0, 0], ["Y", "4j", 0, 0.3676, 0.5], ["C", "4e", 0.25, 0.25, 0], ["N", "4h", 0.3437, 0, 0.5], ["N", "8p", 0.1683, 0.3245, 0], ["Cl", "4j", 0, 0.1224, 0.5]], "relaxed_in": "r²SCAN", "starting_structure": "a calculated one, made by putting other elements into a structure from the Materials Project or the Crystallography Open Database and relaxing it with the learned potential PET-OMat"}, "ground_state": {"method": "r²SCAN", "program": "our DFT code", "energy_above_hull_meV_per_atom": 0, "magnetic_order": "none"}, "run_times": {"this_property": ["Our DFT code, r²SCAN single point with density of states (14 atoms, 112 k-points, 960-point k-mesh for the density of states): 28 s on 16 vCPUs (Intel Xeon)."]}}